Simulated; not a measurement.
{"formula": "Mg2SbO2(AsO4)", "space_group": "Cmcm", "property": "Mössbauer parameters", "of": {"nucleus": "121Sb"}, "method": {"name": "r²SCAN", "program": "dft", "known_error": "In our tests its isomer shifts missed 16 measured ones by 0.5 mm/s on average, and its quadrupole couplings missed 83 measured ones of various elements, three of them Sb's, by 10% in the median."}, "notes": ["The parameters are for atoms at rest. Velocities are for the γ ray of 37.13 keV. The coupling is eQVzz, for the ground level's tabulated quadrupole moment Q of −543 mb (Stone, IAEA, INDC(NDS)-0833, 2021).", "The isomer shift is against InSb, from the density at the nucleus by a straight line that is fitted to the measured shifts of 16 sites. In our tests that line put InSb itself at +0.47 mm/s, and not at zero. How well it ranks similar crystals hasn't been tested.", "Spin–orbit coupling is left out, which can move the gradients at and beside Sb. In our tests it moved some heavy elements' by next to nothing, and Bi's in Bi₂Se₃ by over half.", "The remaining notes are on the crystal's structure and ground state.", "The gap in r²SCAN is typically 20 to 30% too narrow, by our tests."], "values": {"sites": {"Sb": {"isomer_shift_mm_per_s": -4.44, "quadrupole_coupling_mm_per_s": 12.61, "Vzz_1e21_V_per_m2": -28.8, "asymmetry": 0.2, "Vzz_axis": "along b"}}}, "structure": {"cell": {"a": 7.891, "b": 12.325, "c": 5.33}, "sites": [["Mg", "8g", 0.1937, 0.0949, 0.25], ["Sb", "4c", 0, 0.4168, 0.25], ["As", "4c", 0, 0.8005, 0.25], ["O", "8e", 0.3378, 0, 0], ["O", "8f", 0, 0.1158, 0.0033], ["O", "8g", 0.1758, 0.7269, 0.25]], "relaxed_in": "r²SCAN", "starting_structure": "a calculated one from the Open Quantum Materials Database"}, "ground_state": {"method": "r²SCAN", "program": "dft", "energy_above_hull_meV_per_atom": 35, "magnetic_order": "none"}, "notes_on_the_results": {"notes": ["By Löwdin's projections, Sb's valence shell holds 1.72 s and 1.89 p electrons, of which the p orbital along the axis of Vzz holds 0.84 electrons, and the two across it 0.52 each on average. These counts move charge from anions to cations, so they compare only between sites with like neighbours, and to about 0.03 electron. In our tests such counts followed large changes of a gradient, but not always those of about 10%. In a few test crystals an s electron was worth about −19 mm/s of shift, and a p electron +1."]}, "run_times": {"this_property": ["r²SCAN single point with electric field gradients (20 atoms, 175 k-points): 22 s on 4 vCPUs (AMD EPYC).", "r²SCAN single point (20 atoms, 175 k-points): 29 s on 4 vCPUs (AMD EPYC).", "Together these used 3.4 vCPU-minutes."]}}